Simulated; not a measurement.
{"formula": "Mg4MnSe5", "space_group": "I-4", "property": "dielectric response", "method": {"name": "r²SCAN+rVV10 finite displacements for the vibrations and the Born charges, by forces and Berry phases, and HSE06 perturbation theory for the electronic permittivity, at 0 K, in its magnetic order and averaged over that order's domains", "program": "dft", "known_error": "In our tests of this method on magnetic insulators in which HSE06 gave a value, most of them with a U, the electronic permittivity was typically 5% from the measured one (12 crystals, whose mean errors reached 10%), and the static one typically 7% (15, many measured at room temperature, whose mean errors reached 21%)."}, "notes": ["The indices and the reflectance, at normal incidence, hold well below the gap and above the vibrations, and the polarisability is by Clausius and Mossotti's relation.", "Tensors have x along a and y in the plane of a and b, and a Born tensor is that of the atom at its site's listed position, with a row for each direction of the field. An element's sites are numbered in the structure's order.", "The listed frequencies are harmonic, at Γ and transverse, with each degenerate set given once. Stability away from Γ wasn't calculated.", "The static permittivity is for a cell that keeps its shape, so it leaves out any part from a piezoelectric strain.", "The remaining notes are on the crystal's structure and ground state.", "Without a U, the gap in r²SCAN+rVV10 of a compound with moments on an open d shell can be several times too narrow.", "r²SCAN+rVV10 can choose the wrong magnetic order, or give one to a crystal that really has none."], "caution": "Some of these results are doubtful; see the notes after them.", "values": {"static_permittivity": 6.82, "electronic_permittivity": 4.44, "ionic_permittivity": 2.38, "refractive_index": 2.11, "principal_refractive_indices": [2.107, 2.107, 2.107], "birefringence": 0.0, "reflectance_below_the_gap": 0.127, "electronic_polarisability_Å3_per_formula_unit": 32.9, "static_permittivity_tensor": [[6.82, 0, 0], [0, 6.82, 0], [0, 0, 6.82]], "electronic_permittivity_tensor": [[4.44, 0, 0], [0, 4.44, 0], [0, 0, 4.44]], "born_charges_e": [{"site": "Mg", "mean": 1.91, "tensor": [[1.86, 0.07, 0.09], [0.07, 1.96, 0.01], [-0.1, 0, 1.91]]}, {"site": "Mn", "mean": 1.81}, {"site": "Se1", "mean": -1.91, "tensor": [[-1.91, 0.02, 0], [-0.02, -1.91, 0], [0, 0, -1.9]]}, {"site": "Se2", "mean": -1.88, "tensor": [[-1.84, 0.08, 0.05], [0.09, -1.93, -0.11], [0.02, -0.12, -1.89]]}], "infrared_active_frequencies_cm-1": [81, 84, 96, 101, 156, 157, 215, 216, 272, 274, 277, 278, 287, 292], "permittivity_that_each_adds": [0.0, 0.0, 0.0, 0.0, 0.0, 0.0, 0.31, 0.15, 0.02, 0.71, 0.59, 0.27, 0.29, 0.03], "other_optical_frequencies_cm-1": [87, 104, 162, 270, 278, 298], "highest_polar_longitudinal_frequency_cm-1": 337}, "structure": {"cell": {"a": 9.348, "c": 5.913}, "sites": [["Mg", "8g", 0.1002, 0.2994, 0.4993], ["Mn", "2a", 0, 0, 0], ["Se", "2c", 0, 0.5, 0.25], ["Se", "8g", 0.0988, 0.8013, 0.7525]], "relaxed_in": "r²SCAN+rVV10", "starting_structure": "a calculated one, made by putting other elements into a structure from the Materials Project or the Crystallography Open Database and relaxing it with the learned potential PET-OMat"}, "ground_state": {"method": "r²SCAN+rVV10", "program": "dft", "energy_above_hull_meV_per_atom": 31, "magnetic_order": "antiferromagnetic", "kind_of_order_is_decided_in_this_method": false}, "notes_on_the_results": {"notes": ["Those differ slightly, which adds to the error of any difference between the runs, and can by itself fail a check.", "Perturbation theory here doesn't take r²SCAN with spin, so the electronic permittivity is HSE06's, on the same structure. The field's k-mesh was a little too coarse. So HSE06's response is corrected by half of the change that PBEsol+U shows from that mesh to a converged one, since HSE06's electronic permittivity changed by about that share in our tests. Uncorrected, the mean electronic permittivity is 4.38.", "Of the 2.38 that the ions add to the mean permittivity, 0.71 comes from the vibration at 274 cm⁻¹ (kinetic energy 77% Mg and 23% Se), 0.59 from that at 277 cm⁻¹ (77% Mg and 23% Se) and 0.31 from that at 215 cm⁻¹ (60% Mn and 40% Se). The polar vibrations' mean frequency, weighted by what each adds and taken over inverse squares, is 261 cm⁻¹.", "The lowest optical vibration's kinetic energy is 63% Se, 24% Mn and 13% Mg, and the highest one's 97% Mg.", "For comparison, the crystal was relaxed again and calculated wholly in PBEsol, with a U of 3.9 eV on Mn, without dispersion forces. Its volume there is 0.9% larger. Its gap on the k-mesh is then 2.30 eV. That gives a mean electronic permittivity of 4.96 and a static one of 7.43, with the lowest vibration at 76 cm⁻¹. That relaxation, and any run in PBEsol with phonons or Berry phases, count in this record's times, but not in its values.", "The remaining notes are on the crystal's structure and ground state.", "The magnetic order is undecided, since the lowest states are too close to rank with confidence.", "The gap depends on the order: in r²SCAN+rVV10 and on the same k-points, another state, with a net moment of 5.0 μB per formula unit, has a gap that is 0.21 eV narrower."]}, "run_times": {"this_property": ["r²SCAN+rVV10 finite-difference Γ-point phonons with their ground state (20 atoms, 40 k-points, spin-polarised): 20 min on 16 vCPUs (AMD EPYC).", "r²SCAN+rVV10 single point with Berry-phase polarisation, 34 runs (20 atoms, 48 k-points, spin-polarised): 22 to 64 s each on 16 vCPUs, summing to 20 min.", "r²SCAN+rVV10 single point with Berry-phase polarisation, 23 runs (20 atoms, 48 k-points, spin-polarised): 66 s to 8.2 min each on 4 vCPUs, summing to 60 min.", "r²SCAN+rVV10 single point with Berry-phase polarisation, 4 runs (20 atoms, 48 k-points, spin-polarised): 4 s each on one H100 GPU, summing to 17 s.", "HSE06 single point (20 atoms, 12 k-points, spin-polarised): 54 s on 16 vCPUs (AMD EPYC).", "HSE06 DFPT permittivity and Born charges with their ground state (20 atoms, 12 k-points, spin-polarised): 22 min on 32 vCPUs (AMD EPYC).", "PBEsol+U single point, 3 runs (20 atoms, spin-polarised): from 53 s (24 k-points) to 2.8 min (96 k-points) on 4 vCPUs (Intel Xeon), summing to 5.8 min.", "PBEsol+U single point with band energies (20 atoms, 84 k-points, bands at 90 k-points, spin-polarised): 6 s on one H100 GPU.", "PBEsol+U single point with band energies, 2 runs (20 atoms, spin-polarised): 42 s (96 k-points, bands at 29 k-points) and 51 s (84 k-points, bands at 14 k-points) on 16 vCPUs (AMD EPYC).", "PBEsol+U single point with band energies (20 atoms, 96 k-points, bands at 90 k-points, spin-polarised): 7.7 min on 4 vCPUs (Intel Xeon Platinum 8488C).", "PBEsol+U DFPT permittivity and Born charges with their ground state (20 atoms, 12 k-points, spin-polarised): 2.9 min on 16 vCPUs (AMD EPYC).", "PBEsol+U DFPT permittivity and Born charges with their ground state (20 atoms, 40 k-points, further k-points of its own for the field's response, spin-polarised): 6.3 min on 16 vCPUs (AMD EPYC).", "PBEsol+U relaxation (20 atoms, 24 k-points, spin-polarised, 4 steps): 44 s on 4 vCPUs (AMD EPYC 9R45).", "PBEsol+U DFPT Γ-point phonons, permittivity and Born charges with their ground state (20 atoms, 45 k-points, further k-points of its own for the field's response, spin-polarised): 5.2 min on 16 vCPUs (AMD EPYC).", "Together these used 32 vCPU-hours and 23 s of an H100."]}}